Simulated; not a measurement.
{"formula": "BaAlF6", "space_group": "Fm-3m", "property": "electric field gradients and quadrupole couplings", "method": {"name": "r²SCAN", "program": "dft", "known_error": "These runs use the DFT code's usual PAW data, as the ground state did."}, "notes": ["The gradients are for atoms at rest. Vzz is the tensor's principal value of largest size. A coupling is the size of eQVzz/h, for the isotope's tabulated quadrupole moment Q (Stone, IAEA, INDC(NDS)-0833, 2021).", "The gradients are those of the magnetic state, whose order, uneven filling of the orbitals or slight distortion can give a site a gradient or an asymmetry that the structure's symmetry forbids. Where it makes a site's atoms differ, the largest is given. An NQR line leaves out the hyperfine field of that order, which would split it.", "The remaining notes are on the crystal's structure and ground state.", "By the formula's charges, its anions' p bands have holes, which r²SCAN tends to spread too far. A real crystal would probably trap those, on single anions or between two, and so have a wider gap.", "r²SCAN can choose the wrong magnetic order, or give one to a crystal that really has none."], "caution": "The crystal's structure or ground state is in some doubt; see the notes after the results.", "structure": {"cell": {"a": 8.781}, "sites": [["Ba", "4a", 0, 0, 0], ["Al", "4b", 0.5, 0.5, 0.5], ["F", "24e", 0.2957, 0, 0]], "relaxed_in": "r²SCAN", "starting_structure": "a calculated one from the Alexandria database"}, "values": {"sites": {"Ba": {"Vzz_1e21_V_per_m2": -0.56, "asymmetry": 0.0, "isotope": "137Ba", "quadrupole_coupling_size_MHz": 3.22, "highest_NQR_line_MHz": 1.61}, "Al": {"Vzz_1e21_V_per_m2": -0.014, "asymmetry": 0.0, "isotope": "27Al", "quadrupole_coupling_size_MHz": 0.05, "highest_NQR_line_MHz": 0.015}, "F": {"Vzz_1e21_V_per_m2": -7.73, "asymmetry": 0.36, "Vzz_axis": "along ⟨110⟩"}}}, "ground_state": {"method": "r²SCAN", "program": "dft", "energy_above_hull_meV_per_atom": 193, "magnetic_order": "antiferromagnetic", "kind_of_order_is_decided_in_this_method": false}, "notes_on_the_results": {"notes": ["The remaining notes are on the crystal's structure and ground state.", "Another structure of this formula, one from Alexandria in space group R-3m, lies 111 meV per atom below the crystal.", "The magnetic order is undecided, since the lowest states are too close to rank with confidence."]}, "run_times": {"this_property": ["r²SCAN single point with electric field gradients (16 atoms, 500 k-points, spin-polarised): 73 s on 4 vCPUs (Intel Xeon).", "r²SCAN single point with electric field gradients on a coarser k-mesh as a check (16 atoms, 256 k-points, spin-polarised): 28 s on 4 vCPUs (Intel Xeon).", "Together these used 6.7 vCPU-minutes."]}}